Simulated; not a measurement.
{"formula": "CaMg2Cu2Ge2", "space_group": "R-3m", "property": "optical response and colour of a metal", "method": {"name": "r²SCAN", "program": "dft", "known_error": "In our tests on 21 metals, its reflectance near 633 nm missed the measured one by 4 percentage points in the median, but by 19 to 28 in copper, TiN and AuAl₂, and in an earlier test by 38 in VN."}, "notes": ["The spectrum is that of independent particles, without local fields or spin–orbit coupling. The free electrons' damping isn't calculated, but taken as 0.1 eV. The transitions between bands are smeared by 0.1 eV, and their lifetimes, which would smooth peaks and dips, are left out.", "A reflectance is a flat surface's at normal incidence, and the colour is that of its mirror reflection in daylight. They and ε are means over polarisations. The film is free-standing and has that mean ε, and the sunlight is AM1.5G. The sphere is far smaller than the wavelength, and a value for a range is a mean over photon energy.", "r²SCAN puts the filled d bands of Cu too high, so any transitions from them begin too low, in a true metal by some tenths of an eV.", "The lowest plasmon is taken as the first energy at which ε₁ rises through zero with an ε₂ under 2, or under 5 if that zero is sharp. The strongest peak of energy loss can lie far higher."], "structure": {"cell": {"a": 4.25, "c": 24.875}, "sites": [["Ca", "3a", 0, 0, 0], ["Mg", "6c", 0, 0, 0.1336], ["Cu", "6c", 0, 0, 0.4206], ["Ge", "6c", 0, 0, 0.2516]], "relaxed_in": "r²SCAN", "starting_structure": "a calculated one from the Alexandria database"}, "values": {"unscreened_plasma_energy_of_free_electrons_eV": 3.83, "least_unscreened_plasma_energy_over_polarisations_eV": 3.04, "polarisation_of_plasmon_and_onset": "across c", "lowest_plasmon_eV": 1.03, "interband_onset_eV": null, "width_of_clear_window_above_plasmon_eV": 0.0, "reflectance_percent": {"450 nm": 53, "550 nm": 45, "633 nm": 44, "650 nm": 44}, "permittivity_at_633_nm": {"ε1": 13, "ε2": 15}, "interband_ε2": {"0.5 eV": 7.5, "0.75 eV": 3.3, "1 eV": 1.2, "1.25 eV": 3.3, "1.5 eV": 9.9, "2 eV": 15, "3 eV": 23, "5 eV": 7.0}, "colour_CIELAB": {"L*": 73, "a*": 2, "b*": -8, "C*": 8}, "sunlight_absorbed_by_an_opaque_piece_percent": 54, "daylight_through_a_10_nm_film_percent": 27, "width_of_hyperbolic_range_eV": 0.12, "absorption_of_a_small_sphere_in_water_um2_per_um3": {"400 to 700 nm": 8.7, "700 to 1350 nm": 5.3}, "mean_interband_ε2_from_800_to_2500_nm": 4.2}, "ground_state": {"method": "r²SCAN", "program": "dft", "energy_above_hull_meV_per_atom": 28, "magnetic_order": "none"}, "notes_on_the_results": {"notes": ["The free electrons' plasma energy is 3.83 eV (4.2 across c and 3.0 along c). The plasmon is given for light polarised across c, where the crystal conducts best. With the transitions between bands, the lowest plasmon lies at 1.03 eV, where that polarisation's ε₁ rises through zero and ε₂, with the free electrons' part, is 3.3. With such a loss a zero counts only if its width is under a fifth of its energy, and this one's width is 0.12 eV, which depends on the assumed damping. By axis, the lowest plasmons are: 1.03 eV across c and 0.79 eV along c.", "Up to 8 eV, the mean ε₂ of the transitions between bands has a local peak of 27 at 2.8 eV. For light polarised across c, the ε₂ of the transitions between bands is already over 1 at 0.3 eV, the lowest energy that is looked at, so no onset is given. It is over 1 at the plasmon, so no clear window, in which it would stay under 1, opens there.", "At 633 nm, depending on the polarisation, it reflects 46% across c and 40% along c, a contrast of 6 points.", "Between 0.5 and 5 eV, a small sphere of it in water absorbs with its most prominent peak at 0.98 eV, where its cross-section for each volume is 19 μm² per μm³ and ε is −3.0 + 3.7i for the polarisation that absorbs most. By 5 eV that cross-section has risen further, to 73. The sphere's plasmon needs ε₁ near −3.5 and a small ε₂.", "From 0.84 eV to 0.96 eV the crystal is hyperbolic: ε₁ is negative for one polarisation and positive for another, and in both larger in size than ε₂. The loss matters least at 0.88 eV, where ε is −9.5 + 5.0i across c and 3.3 + 1.5i along c. Its lower end is set by the positive ε₁, and just beyond it ε is 1.5 + 1.8i along c. Its upper end is set by the negative ε₁, and just beyond it ε is −3.6 + 3.8i across c."]}, "run_times": {"this_property": ["r²SCAN single point with independent-particle optics (7 atoms, 500 k-points, 93 bands, k·p interpolation between the k-points): 54 s on 4 vCPUs (AMD EPYC)."]}}